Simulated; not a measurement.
{"subject": "Diffusion of Re along the Σ13 (431)[-111] symmetric tilt boundary of Mo (bcc)", "series": ["Solutes and the host's own atoms diffusing along the Σ13 (431)[-111] symmetric tilt boundary of Mo (bcc), in which the moving element changes", "Diffusion of Re along grain boundaries of Mo (bcc), in which the boundary changes", "Diffusion of Re along the Σ13 (431)[-111] symmetric tilt boundary of metals, in which the host changes"], "method": "Plane-wave PAW r²SCAN, at a cutoff of 450 eV, with no spin–orbit coupling, zero-point energy, tunnelling or entropy. The periodic cell has 160 sites and one defect, 10.3 Å from its images. Its size is fixed, as are the atoms at its second boundary, 12.6 Å away. The perfect crystal's cell has 128 sites, and meshes that are about as dense. A learned potential proposed the defect's forms and the hops between them, some of several atoms at once, within about 4.5 Å of the boundary. An optimiser of ours then relaxed on r²SCAN's forces the forms that might be lowest, and the forms and saddles of the lowest routes, aiming at 0.03 eV/Å, on 4 k-points and with a Gaussian smearing of 0.25 eV. Those runs had no spin. It passed by those of the host's hops that the potential, corrected by the case's DFT results, put about 0.3 eV or more under their route's top. Hops in which atoms pass from site to site in a ring round the cell were left out. Each relaxed hop was traced from end to end, in steps that move no atom by more than about 1 Å, so a short one may have no points but its ends and its top. No frequencies were calculated. Each energy is a single point on 24 k-points, with a search for lower electronic states, extrapolated from a smearing of 0.15 eV. There the program solves a few k-points and interpolates to the rest, and the search's trials take a coarser mesh. The other methods are such single points on r²SCAN's deciding structures, on 24 k-points, scaled to their own volume of Mo: PBEsol (330 eV, lengths × 0.9932) and RPBE (330 eV, lengths × 1.008). Lengths, charges and moments are r²SCAN's. A route is a chain of hops that carries Re on without end, at least partly along the named direction, and its migration barrier is its highest point over that defect's lowest form. A guest and its vacancy or extra atom travel together, within about half the cell's width, so routes on which they part are left out. Each activation energy counts from the lowest state in its own cell, so where the boundary binds the mover it can have a higher one than the crystal and still carry more. An activation energy adds the cost of forming that defect from the lowest state of Re in the same cell, with the host's atoms taken from or given to the perfect crystal.", "known_errors": "In random cases without a gap, a second search, twice as hard and on another potential, changed the easiest direction's value by 0.03 eV on average (2% of the mean value), and by over 0.1 eV in 4 of 32, and the other direction's by 0.02 eV on average (1% of the mean value), and by over 0.1 eV in 3 of 32. In tests, mostly of metals' grain boundaries, a new search in a cell of about twice the area changed the easiest direction's value by 0.15 eV on average (8% of the mean value), and by over 0.1 eV in 7 of 12, and the other direction's by 0.13 eV on average (6% of the mean value), and by over 0.1 eV in 3 of 11. One ordered boundary or interface at 0 K isn't a real one, which is more disordered and has many routes.", "lab_check": "This sort missed its lab check, of activation energies in metals. Differences between guests in one metal were off by 0.41 eV, or 148% of their measured size. Differences between metals' self-diffusion were off by 0.50 eV, or 54% of their measured size. Most guests' measurements are of the triple product, which includes segregation, and were compared with the route's top over the guest in the perfect crystal. The median of three of our higher-energy boundaries stood for a polycrystal. Each was taken in its easiest direction, though a real polycrystal needs the harder ones too.", "clean_boundary": {"method": "r²SCAN", "crystal": "bcc", "sigma": 13, "disorientation_deg": 27.8, "energy_J_m2": 1.931, "excess_volume_A": 0.25, "work_of_separation_J_m2": 4.53, "roomiest_hole_radius_A": 2.06, "roomiest_hole_radius_in_the_bulk_A": 1.76, "repeat_in_coincidence_cells": 1, "found_by": "A search of 2,399 trials on interatomic potentials, ranked by the learned PET-MAD, varied the grains' slide, the boundary's number of atoms and its repeat, at the crystal's composition. r²SCAN relaxed the lowest candidates, and this is the lowest of those that ended soundly, or the simplest that ties with it."}, "in_the_perfect_crystal": [{"defect": "Re on a site", "searched": {"PET-MAD": {"starts": 5, "forms": 1}, "r²SCAN": {"forms": 1}}, "forms": [{"form": "A", "Re": {"neighbours_A": {"Mo": [2.72, 2.72, 2.72, 2.72, 2.72, 2.73, 2.73, 2.73, 3.14, 3.14, 3.14, 3.14, 3.14, 3.14]}, "next_atom_beyond_those_A": 4.45, "Voronoi_volume_A3": 15.6, "from_the_nearest_Mo_site_A": 0.0, "Bader_charge_e": -0.83}, "over_the_lowest_form_eV": {"r²SCAN": 0.0}}], "lowest_form_over_the_lowest_state_of_Re_here_eV": {"r²SCAN": 0.0, "PBEsol": 0.0, "RPBE": 0.0}}, {"defect": "Re in place of Mo, with one Mo vacancy", "searched": {"PET-MAD": {"starts": 25, "forms": 7, "paths": 17}, "r²SCAN": {"forms": 2, "paths": 1}}, "forms": [{"form": "A", "Re": {"neighbours_A": {"Mo": [2.69, 2.69, 2.69, 2.69, 2.75, 2.75, 2.75, 2.75, 3.14, 3.14, 3.14, 3.14, 3.18]}, "next_atom_beyond_those_A": 4.4, "Voronoi_volume_A3": 15.8, "from_the_nearest_Mo_site_A": 0.04, "Bader_charge_e": -0.88}, "emptiest_Mo_site_before_it_was_emptied": {"neighbours_A": {"Mo": [2.73, 2.73, 2.73, 2.73, 2.73, 2.73, 2.73, 2.73, 3.15, 3.15, 3.15, 3.15, 3.15, 3.15]}, "next_atom_beyond_those_A": 4.46, "Voronoi_volume_A3": 15.6}, "nearest_atom_to_that_site_now_A": 2.7, "Re_to_that_A": 3.11, "over_the_lowest_form_eV": {"r²SCAN": 0.0}}, {"form": "B", "Re": {"neighbours_A": {"Mo": [2.69, 2.7, 2.7, 2.7, 2.72, 2.72, 2.72, 3.13, 3.13, 3.13, 3.14, 3.14, 3.14]}, "next_atom_beyond_those_A": 4.44, "Voronoi_volume_A3": 16.9, "from_the_nearest_Mo_site_A": 0.01, "Bader_charge_e": -0.75}, "emptiest_Mo_site_before_it_was_emptied": {"neighbours_A": {"Mo": [2.73, 2.73, 2.73, 2.73, 2.73, 2.73, 2.73, 2.73, 3.15, 3.15, 3.15, 3.15, 3.15, 3.15]}, "next_atom_beyond_those_A": 4.46, "Voronoi_volume_A3": 15.6}, "nearest_atom_to_that_site_now_A": 2.7, "Re_to_that_A": 2.74, "over_the_lowest_form_eV": {"r²SCAN": 0.05}}], "lowest_form_over_the_lowest_state_of_Re_here_eV": {"r²SCAN": 2.89, "PBEsol": 2.83, "RPBE": 2.6}, "main_hops": [{"hop": 1, "between_forms": ["B", "B"], "atoms_that_move_A": [["Re", 2.75]], "Re_at_the_top": {"neighbours_A": {"Mo": [2.65, 2.65, 2.65, 2.65, 2.65, 2.65]}, "next_atom_beyond_those_A": 3.36, "Voronoi_volume_A3": 19.1, "Bader_charge_e": -0.56}, "top_over_its_two_ends_eV": {"r²SCAN": [1.63, 1.63]}, "top_over_the_lowest_form_eV": {"r²SCAN": 1.68}}], "lowest_route_in_any_direction": {"hops_in_a_repeat": 5, "repeat_A": 2.74, "highest_hop": 1, "migration_barrier_eV": {"r²SCAN": 1.68, "PBEsol": 1.49, "RPBE": 1.44}}}, {"defect": "Re as an interstitial, or on a site beside an interstitial Mo atom", "not_calculated": "The learned potential put this defect's forms, and any routes that it found, over 1 eV above another's."}], "at_the_boundary": [{"defect": "Re on a site", "searched": {"PET-MAD": {"starts": 23, "forms": 7}, "r²SCAN": {"forms": 1}}, "forms": [{"form": "A", "Re": {"height_A": 0.62, "neighbours_A": {"Mo": [2.5, 2.53, 2.65, 2.67, 2.72, 2.73, 2.84, 2.99, 2.99, 3.08, 3.13, 3.23]}, "next_atom_beyond_those_A": 4.18, "Voronoi_volume_A3": 15.4, "from_the_nearest_Mo_site_A": 0.01, "Bader_charge_e": -0.91}, "over_the_lowest_form_eV": {"r²SCAN": 0.0}}], "lowest_form_over_the_lowest_state_of_Re_here_eV": {"r²SCAN": 0.0, "PBEsol": 0.0, "RPBE": 0.0}}, {"defect": "Re in place of Mo, with one Mo vacancy", "searched": {"PET-MAD": {"starts": 281, "forms": 258, "paths": 424}, "r²SCAN": {"forms": 34, "paths": 25, "further_tops_looked_at": 5}}, "forms": [{"form": "A", "Re": {"height_A": 0.66, "neighbours_A": {"Mo": [2.47, 2.47, 2.63, 2.65, 2.73, 2.8, 2.91, 2.97, 3.03, 3.07]}, "next_atom_beyond_those_A": 3.26, "Voronoi_volume_A3": 15.9, "from_the_nearest_Mo_site_A": 0.05, "Bader_charge_e": -0.87}, "emptiest_Mo_site_before_it_was_emptied": {"height_A": 0.62, "neighbours_A": {"Mo": [2.49, 2.53, 2.67, 2.68, 2.73, 2.73, 2.86, 2.99, 3.01, 3.09, 3.14, 3.23]}, "next_atom_beyond_those_A": 4.17, "Voronoi_volume_A3": 15.5}, "nearest_atom_to_that_site_now_A": 2.16, "Re_to_that_A": 2.75, "over_the_lowest_form_eV": {"r²SCAN": 0.0}}, {"form": "B", "Re": {"height_A": 0.61, "neighbours_A": {"Mo": [2.5, 2.53, 2.64, 2.64, 2.73, 2.73, 2.75, 2.97, 3.0, 3.04, 3.08, 3.21]}, "next_atom_beyond_those_A": 4.14, "Voronoi_volume_A3": 15.1, "from_the_nearest_Mo_site_A": 0.06, "Bader_charge_e": -0.91}, "emptiest_Mo_site_before_it_was_emptied": {"height_A": 0.62, "neighbours_A": {"Mo": [2.49, 2.53, 2.67, 2.68, 2.73, 2.73, 2.86, 2.99, 3.01, 3.09, 3.14, 3.23]}, "next_atom_beyond_those_A": 4.17, "Voronoi_volume_A3": 15.5}, "nearest_atom_to_that_site_now_A": 2.18, "Re_to_that_A": 4.87, "over_the_lowest_form_eV": {"r²SCAN": 0.03}}, {"form": "C", "Re": {"height_A": 0.59, "neighbours_A": {"Mo": [2.44, 2.51, 2.63, 2.66, 2.76, 2.85, 2.9, 2.95, 3.01, 3.16, 3.17]}, "next_atom_beyond_those_A": 3.87, "Voronoi_volume_A3": 16.1, "from_the_nearest_Mo_site_A": 0.07, "Bader_charge_e": -0.89}, "emptiest_Mo_site_before_it_was_emptied": {"height_A": 0.62, "neighbours_A": {"Mo": [2.49, 2.53, 2.67, 2.68, 2.73, 2.73, 2.86, 2.99, 3.01, 3.09, 3.14, 3.23]}, "next_atom_beyond_those_A": 4.17, "Voronoi_volume_A3": 15.5}, "nearest_atom_to_that_site_now_A": 2.22, "Re_to_that_A": 2.66, "over_the_lowest_form_eV": {"r²SCAN": 0.05}}, {"form": "D", "Re": {"height_A": 0.61, "neighbours_A": {"Mo": [2.5, 2.53, 2.64, 2.71, 2.72, 2.72, 2.77, 2.98, 2.99, 3.07, 3.07, 3.2]}, "next_atom_beyond_those_A": 4.2, "Voronoi_volume_A3": 15.2, "from_the_nearest_Mo_site_A": 0.03, "Bader_charge_e": -0.91}, "emptiest_Mo_site_before_it_was_emptied": {"height_A": 0.62, "neighbours_A": {"Mo": [2.49, 2.53, 2.67, 2.68, 2.73, 2.73, 2.86, 2.99, 3.01, 3.09, 3.14, 3.23]}, "next_atom_beyond_those_A": 4.17, "Voronoi_volume_A3": 15.5}, "nearest_atom_to_that_site_now_A": 2.18, "Re_to_that_A": 5.3, "over_the_lowest_form_eV": {"r²SCAN": 0.08}}, {"form": "E", "Re": {"height_A": 0.57, "neighbours_A": {"Mo": [2.44, 2.53, 2.64, 2.66, 2.74, 2.81, 2.94, 2.96, 2.99, 3.03, 3.17, 3.2]}, "next_atom_beyond_those_A": 4.12, "Voronoi_volume_A3": 15.5, "from_the_nearest_Mo_site_A": 0.13, "Bader_charge_e": -0.88}, "emptiest_Mo_site_before_it_was_emptied": {"height_A": 1.72, "neighbours_A": {"Mo": [2.49, 2.66, 2.69, 2.73, 2.73, 2.73, 2.87, 3.01, 3.09, 3.14, 3.17]}, "next_atom_beyond_those_A": 3.35, "Voronoi_volume_A3": 16.4}, "nearest_atom_to_that_site_now_A": 2.05, "Re_to_that_A": 4.06, "over_the_lowest_form_eV": {"r²SCAN": 0.36}}, {"form": "F", "Re": {"height_A": 2.32, "neighbours_A": {"Mo": [2.56, 2.66, 2.7, 2.71, 2.71, 2.8, 2.83, 3.07, 3.1, 3.1, 3.22, 3.24]}, "next_atom_beyond_those_A": 3.72, "Voronoi_volume_A3": 17.3, "from_the_nearest_Mo_site_A": 0.12, "Bader_charge_e": -0.71}, "emptiest_Mo_site_before_it_was_emptied": {"height_A": 1.72, "neighbours_A": {"Mo": [2.49, 2.66, 2.69, 2.73, 2.73, 2.73, 2.87, 3.01, 3.09, 3.14, 3.17]}, "next_atom_beyond_those_A": 3.35, "Voronoi_volume_A3": 16.4}, "nearest_atom_to_that_site_now_A": 2.03, "Re_to_that_A": 2.66, "over_the_lowest_form_eV": {"r²SCAN": 0.6}}, {"form": "G", "Re": {"height_A": 0.41, "neighbours_A": {"Mo": [2.6, 2.61, 2.7, 2.73, 2.77, 2.88, 2.96, 3.03, 3.11, 3.15, 3.21]}, "next_atom_beyond_those_A": 3.82, "Voronoi_volume_A3": 18.8, "from_the_nearest_Mo_site_A": 0.29, "Bader_charge_e": -0.73}, "emptiest_Mo_site_before_it_was_emptied": {"height_A": 1.72, "neighbours_A": {"Mo": [2.49, 2.66, 2.69, 2.73, 2.73, 2.73, 2.87, 3.01, 3.09, 3.14, 3.17]}, "next_atom_beyond_those_A": 3.35, "Voronoi_volume_A3": 16.4}, "nearest_atom_to_that_site_now_A": 2.24, "Re_to_that_A": 2.24, "over_the_lowest_form_eV": {"r²SCAN": 0.68}}, {"form": "H", "Re": {"height_A": 1.73, "neighbours_A": {"Mo": [2.47, 2.61, 2.67, 2.71, 2.75, 2.78]}, "next_atom_beyond_those_A": 3.07, "Voronoi_volume_A3": 17.6, "from_the_nearest_Mo_site_A": 0.21, "Bader_charge_e": -0.72}, "emptiest_Mo_site_before_it_was_emptied": {"height_A": 2.33, "neighbours_A": {"Mo": [2.53, 2.69, 2.69, 2.72, 2.73, 2.73, 2.78, 3.01, 3.09, 3.13, 3.14, 3.19, 3.28]}, "next_atom_beyond_those_A": 3.98, "Voronoi_volume_A3": 16.2}, "nearest_atom_to_that_site_now_A": 1.99, "Re_to_that_A": 2.55, "over_the_lowest_form_eV": {"r²SCAN": 1.11}}], "lowest_form_over_the_lowest_state_of_Re_here_eV": {"r²SCAN": 1.72, "PBEsol": 1.67, "RPBE": 1.58}, "main_hops": [{"hop": 1, "between_forms": ["C", "A"], "atoms_that_move_A": [["Re", 2.69]], "Re_at_the_top": {"height_A": 0.57, "neighbours_A": {"Mo": [2.46, 2.54, 2.57, 2.62, 2.66, 2.74, 2.98, 3.16]}, "next_atom_beyond_those_A": 3.48, "Voronoi_volume_A3": 17.2, "Bader_charge_e": -0.79}, "top_over_its_two_ends_eV": {"r²SCAN": [1.18, 1.23]}, "top_over_the_lowest_form_eV": {"r²SCAN": 1.23}}, {"hop": 2, "between_forms": ["one that isn't listed", "one that isn't listed"], "atoms_that_move_A": [["Mo", 2.48]], "Mo_at_the_top": {"height_A": 0.53, "neighbours_A": {"Re": [2.49], "Mo": [2.57, 2.61, 2.62, 2.69, 2.74]}, "next_atom_beyond_those_A": 3.06, "Voronoi_volume_A3": 17.8, "Bader_charge_e": -0.05}, "top_over_the_lowest_form_eV": {"r²SCAN": 1.25}}, {"hop": 3, "between_forms": ["one that isn't listed", "one that isn't listed"], "atoms_that_move_A": [["Mo", 2.56]], "Mo_at_the_top": {"height_A": 0.58, "neighbours_A": {"Mo": [2.48, 2.52, 2.58, 2.61, 2.73, 2.79, 3.0]}, "next_atom_beyond_those_A": 3.25, "Voronoi_volume_A3": 17.6, "Bader_charge_e": -0.17}, "top_over_the_lowest_form_eV": {"r²SCAN": 1.3}}, {"hop": 4, "between_forms": ["E", "G"], "atoms_that_move_A": [["Mo", 2.68]], "Mo_at_the_top": {"height_A": 1.76, "neighbours_A": {"Mo": [2.45, 2.53, 2.59, 2.71, 3.01, 3.05], "Re": [2.92]}, "next_atom_beyond_those_A": 3.3, "Voronoi_volume_A3": 18.9, "Bader_charge_e": 0.08}, "top_over_its_two_ends_eV": {"r²SCAN": [0.96, 0.64]}, "top_over_the_lowest_form_eV": {"r²SCAN": 1.32}}, {"hop": 5, "between_forms": ["one that isn't listed", "one that isn't listed"], "atoms_that_move_A": [["Re", 2.67]], "Re_at_the_top": {"height_A": 1.8, "neighbours_A": {"Mo": [2.46, 2.49, 2.57, 2.7, 2.8, 2.98, 3.02]}, "next_atom_beyond_those_A": 3.29, "Voronoi_volume_A3": 18.2, "Bader_charge_e": -0.69}, "top_over_the_lowest_form_eV": {"r²SCAN": 1.32}}, {"hop": 6, "between_forms": ["F", "H"], "atoms_that_move_A": [["Re", 2.53]], "Re_at_the_top": {"height_A": 1.6, "neighbours_A": {"Mo": [2.53, 2.57, 2.68, 2.7, 2.76, 3.0, 3.02, 3.07, 3.12]}, "next_atom_beyond_those_A": 3.37, "Voronoi_volume_A3": 18.3, "Bader_charge_e": -0.62}, "top_over_its_two_ends_eV": {"r²SCAN": [0.75, 0.24]}, "top_over_the_lowest_form_eV": {"r²SCAN": 1.35}}], "lowest_route_along_[-111]": {"hops_in_a_repeat": 5, "repeat_A": {"[-111]": 2.73, "[2-57]": 0.0}, "highest_hop": 4, "migration_barrier_eV": {"r²SCAN": 1.32, "PBEsol": 1.27, "RPBE": 1.21}}, "lowest_route_along_[2-57]": {"hops_in_a_repeat": 40, "repeat_A": {"[-111]": 6.37, "[2-57]": 9.28}, "highest_hop": 6, "migration_barrier_eV": {"r²SCAN": 1.35, "PBEsol": 1.27, "RPBE": 1.21}}}, {"defect": "Re as an interstitial, or on a site beside an interstitial Mo atom", "searched": {"PET-MAD": {"starts": 190, "forms": 40, "paths": 826}, "r²SCAN": {"forms": 18, "paths": 11, "further_tops_looked_at": 34}}, "forms": [{"form": "A", "Re": {"height_A": 0.5, "neighbours_A": {"Mo": [2.33, 2.43, 2.48, 2.65, 2.7, 2.72, 2.72, 2.77, 2.92, 3.07]}, "next_atom_beyond_those_A": 3.68, "Voronoi_volume_A3": 14.4, "from_the_nearest_Mo_site_A": 1.6, "Bader_charge_e": -0.82}, "over_the_lowest_form_eV": {"r²SCAN": 0.0}}, {"form": "B", "Re": {"height_A": 0.59, "neighbours_A": {"Mo": [2.49, 2.61, 2.66, 2.74, 2.78, 2.78, 2.79, 2.82, 3.0, 3.02, 3.08, 3.14]}, "next_atom_beyond_those_A": 3.86, "Voronoi_volume_A3": 15.6, "from_the_nearest_Mo_site_A": 0.08, "Bader_charge_e": -0.84}, "Mo_atom_farthest_off_a_site": {"height_A": 0.45, "neighbours_A": {"Mo": [2.3, 2.43, 2.5, 2.63, 2.72, 2.72, 2.82, 2.93], "Re": [2.74]}, "next_atom_beyond_those_A": 3.09, "Voronoi_volume_A3": 14.5, "from_the_nearest_Mo_site_A": 1.55}, "Re_to_that_A": 2.74, "host_atoms_well_off_their_sites": 1, "over_the_lowest_form_eV": {"r²SCAN": 0.08}}, {"form": "C", "Re": {"height_A": 1.77, "neighbours_A": {"Mo": [2.55, 2.6, 2.63, 2.66, 2.69, 2.78, 2.8, 2.94, 3.11]}, "next_atom_beyond_those_A": 3.22, "Voronoi_volume_A3": 16.1, "from_the_nearest_Mo_site_A": 0.17, "Bader_charge_e": -0.79}, "Mo_atom_farthest_off_a_site": {"height_A": 0.48, "neighbours_A": {"Mo": [2.3, 2.43, 2.47, 2.65, 2.73, 2.76, 2.77, 2.82, 2.91, 3.05]}, "next_atom_beyond_those_A": 3.66, "Voronoi_volume_A3": 14.5, "from_the_nearest_Mo_site_A": 1.56}, "Re_to_that_A": 4.0, "host_atoms_well_off_their_sites": 1, "over_the_lowest_form_eV": {"r²SCAN": 0.33}}, {"form": "D", "Re": {"height_A": 1.74, "neighbours_A": {"Mo": [2.57, 2.65, 2.67, 2.69, 2.8, 2.84, 2.91, 2.93, 2.93, 3.11, 3.12, 3.21]}, "next_atom_beyond_those_A": 3.41, "Voronoi_volume_A3": 16.3, "from_the_nearest_Mo_site_A": 0.12, "Bader_charge_e": -0.74}, "Mo_atom_farthest_off_a_site": {"height_A": 0.49, "neighbours_A": {"Mo": [2.3, 2.43, 2.47, 2.65, 2.73, 2.75, 2.78, 2.82, 2.9, 3.05]}, "next_atom_beyond_those_A": 3.68, "Voronoi_volume_A3": 14.5, "from_the_nearest_Mo_site_A": 1.56}, "Re_to_that_A": 4.65, "host_atoms_well_off_their_sites": 1, "over_the_lowest_form_eV": {"r²SCAN": 0.34}}, {"form": "E", "Re": {"height_A": 1.08, "neighbours_A": {"Mo": [2.65, 2.65, 2.66, 2.67, 2.74, 2.79, 2.87, 2.99, 3.1, 3.22, 3.3]}, "next_atom_beyond_those_A": 3.33, "Voronoi_volume_A3": 17.3, "from_the_nearest_Mo_site_A": 0.26, "Bader_charge_e": -0.66}, "Mo_atom_farthest_off_a_site": {"height_A": 0.49, "neighbours_A": {"Mo": [2.32, 2.42, 2.49, 2.65, 2.7, 2.72, 2.73, 2.78, 2.94]}, "next_atom_beyond_those_A": 3.08, "Voronoi_volume_A3": 14.4, "from_the_nearest_Mo_site_A": 1.6}, "Re_to_that_A": 3.86, "host_atoms_well_off_their_sites": 1, "over_the_lowest_form_eV": {"r²SCAN": 0.45}}], "lowest_form_over_the_lowest_state_of_Re_here_eV": {"r²SCAN": 2.2, "PBEsol": 2.14, "RPBE": 2.02}, "main_hops": [{"hop": 1, "between_forms": ["A", "E"], "atoms_that_move_A": [["Re", 2.63], ["Mo", 2.51], ["Mo", 1.7]], "Re_at_the_top": {"height_A": 0.07, "neighbours_A": {"Mo": [2.42, 2.43, 2.54, 2.56, 2.63, 2.79]}, "next_atom_beyond_those_A": 3.15, "Voronoi_volume_A3": 16.4, "Bader_charge_e": -0.57}, "top_over_its_two_ends_eV": {"r²SCAN": [1.23, 0.79]}, "top_over_the_lowest_form_eV": {"r²SCAN": 1.23}}, {"hop": 2, "between_forms": ["A", "E"], "atoms_that_move_A": [["Mo", 2.71], ["Re", 1.84], ["Mo", 1.76]], "Re_at_the_top": {"height_A": 0.24, "neighbours_A": {"Mo": [2.38, 2.46, 2.57, 2.71, 2.76, 2.79, 2.82, 2.84]}, "next_atom_beyond_those_A": 3.13, "Voronoi_volume_A3": 15.7, "Bader_charge_e": -0.67}, "top_over_its_two_ends_eV": {"r²SCAN": [1.3, 0.85]}, "top_over_the_lowest_form_eV": {"r²SCAN": 1.3}}, {"hop": 3, "between_forms": ["one that isn't listed", "E"], "atoms_that_move_A": [["Mo", 2.75]], "Mo_at_the_top": {"height_A": 0.52, "neighbours_A": {"Mo": [2.32, 2.37, 2.47, 2.47, 2.73, 2.74], "Re": [2.89]}, "next_atom_beyond_those_A": 3.21, "Voronoi_volume_A3": 15.1, "Bader_charge_e": -0.08}, "top_over_the_lowest_form_eV": {"r²SCAN": 1.37}}, {"hop": 4, "between_forms": ["D", "C"], "atoms_that_move_A": [["Mo", 2.72]], "Mo_at_the_top": {"height_A": 0.48, "neighbours_A": {"Mo": [2.32, 2.41, 2.42, 2.46, 2.75, 2.75, 2.81]}, "next_atom_beyond_those_A": 3.17, "Voronoi_volume_A3": 15.1, "Bader_charge_e": -0.15}, "top_over_its_two_ends_eV": {"r²SCAN": [1.03, 1.04]}, "top_over_the_lowest_form_eV": {"r²SCAN": 1.37}}], "lowest_route_along_[-111]": {"hops_in_a_repeat": 2, "repeat_A": {"[-111]": 2.73, "[2-57]": 0.0}, "highest_hop": 2, "migration_barrier_eV": {"r²SCAN": 1.3, "PBEsol": 1.21, "RPBE": 1.16}}, "lowest_route_along_[2-57]": {"hops_in_a_repeat": 18, "repeat_A": {"[-111]": 0.91, "[2-57]": 9.28}, "highest_hop": 4, "migration_barrier_eV": {"r²SCAN": 1.37, "PBEsol": 1.39, "RPBE": 1.34}}}], "result": {"in the perfect crystal": {"carried_in_r²SCAN_by": "Re in place of Mo, with one Mo vacancy", "activation_energy_eV": {"r²SCAN": 4.57, "PBEsol": 4.31, "RPBE": 4.05}}, "along [-111]": {"carried_in_r²SCAN_by": "Re in place of Mo, with one Mo vacancy", "activation_energy_eV": {"r²SCAN": 3.04, "PBEsol": 2.94, "RPBE": 2.79}}, "along [2-57]": {"carried_in_r²SCAN_by": "Re in place of Mo, with one Mo vacancy", "activation_energy_eV": {"r²SCAN": 3.07, "PBEsol": 2.95, "RPBE": 2.79}}, "segregation_energy_eV_negative_if_bound": {"r²SCAN": -0.36, "PBEsol": -0.34, "RPBE": -0.34}, "easiest_top_over_the_lowest_state_in_the_perfect_crystal_eV": {"r²SCAN": 2.68, "PBEsol": 2.6, "RPBE": 2.45}, "easiest_direction_less_the_perfect_crystal_eV": {"r²SCAN": -1.53, "PBEsol": -1.38, "RPBE": -1.26}, "agreement": "The methods agree on the sign. In r²SCAN, PBEsol and RPBE the activation energy is lower along the boundary. They span 0.27 eV, or 18% of the largest.", "with_the_segregation_energy_counted": {"about": "That difference plus the segregation energy is the change in the activation energy of the flux of Re, while it's dilute and in equilibrium with the perfect crystal. A strongly bound one soon fills its sites, and then gains less.", "easiest_direction_less_the_perfect_crystal_eV": {"r²SCAN": -1.89, "PBEsol": -1.71, "RPBE": -1.6}, "agreement": "The methods agree on the sign. In r²SCAN, PBEsol and RPBE that flux has a lower activation energy along the boundary. They span 0.29 eV, or 15% of the largest."}, "log10_rates": {"about": "The common logarithm of (kT/h) exp(−E/kT), per second, with that activation energy as E. The prefactor is assumed, and entropies and correlation are left out, so it may be off by a few powers of ten.", "at_100_C": {"easiest direction": {"r²SCAN": -28.2, "PBEsol": -26.8, "RPBE": -24.8, "spread": 3.4}, "perfect crystal": {"r²SCAN": -48.8, "PBEsol": -45.3, "RPBE": -41.8, "spread": 7.0}}, "at_400_C": {"easiest direction": {"r²SCAN": -9.6, "PBEsol": -8.9, "RPBE": -7.7, "spread": 1.9}, "perfect crystal": {"r²SCAN": -21.1, "PBEsol": -19.1, "RPBE": -17.2, "spread": 3.9}}}}, "structures": {"of": "Re in place of Mo, with one Mo vacancy, at the boundary, relaxed in r²SCAN", "cell_A": [[10.9146, 0.0, 0.0], [-4.5478, 9.2756, 0.0], [0.0, 0.0, 25.2111]], "boundary_at_z_A": 12.61, "symbols": "Mo Mo Mo Mo Mo Mo Mo Mo Mo Mo Mo Mo Mo Mo Mo Mo Mo Mo Mo Mo Mo Mo Mo Mo Mo Mo Mo Mo Mo Mo Mo Mo Mo Mo Mo Mo Mo Mo Mo Mo Mo Mo Mo Mo Mo Mo Mo Mo Mo Mo Mo Mo Mo Mo Mo Mo Mo Mo Mo Mo Mo Mo Mo Mo Mo Mo Mo Mo Mo Mo Mo Mo Mo Mo Mo Mo Mo Mo Mo Mo Mo Mo Mo Mo Mo Mo Mo Mo Mo Mo Mo Mo Mo Mo Mo Mo Mo Mo Mo Mo Mo Mo Mo Mo Mo Mo Mo Mo Mo Mo Mo Mo Mo Mo Mo Mo Mo Mo Mo Mo Mo Mo Mo Mo Mo Mo Mo Mo Mo Mo Mo Mo Mo Mo Mo Mo Mo Mo Mo Mo Mo Mo Mo Mo Mo Mo Mo Mo Mo Mo Mo Mo Mo Mo Mo Mo Mo Mo Re", "lowest_form_A": [[1.45, 1.66, 0.62], [0.68, 4.21, 0.9], [2.59, 6.84, 1.72], [2.14, 2.2, 23.5], [1.14, 8.85, 24.31], [1.9, 6.3, 24.59], [4.18, 1.66, 0.62], [3.41, 4.21, 0.9], [5.32, 6.84, 1.72], [4.87, 2.2, 23.5], [3.86, 8.85, 24.31], [4.63, 6.3, 24.59], [6.9, 1.66, 0.62], [6.14, 4.21, 0.9], [8.05, 6.84, 1.72], [7.6, 2.2, 23.5], [6.59, 8.85, 24.31], [7.36, 6.3, 24.59], [9.63, 1.66, 0.62], [8.87, 4.21, 0.9], [10.78, 6.84, 1.72], [10.32, 2.2, 23.5], [9.32, 8.85, 24.31], [10.09, 6.3, 24.59], [1.55, 9.24, 2.34], [2.45, 2.51, 2.95], [1.59, 4.97, 3.47], [3.39, 7.48, 4.18], [1.56, 0.7, 4.79], [0.64, 3.2, 5.4], [2.48, 5.69, 5.99], [1.54, 8.2, 6.66], [2.48, 1.41, 7.26], [1.55, 3.91, 7.85], [0.64, 6.42, 8.47], [2.44, 8.93, 9.18], [0.66, 2.1, 9.67], [2.47, 4.65, 10.29], [1.46, 7.08, 10.89], [2.49, 0.47, 11.74], [2.2, 7.62, 13.21], [3.05, 5.03, 13.29], [1.12, 2.45, 14.28], [2.12, 0.08, 14.91], [1.22, 6.74, 15.5], [2.09, 4.28, 15.99], [0.26, 1.8, 16.74], [2.08, 8.57, 17.34], [3.01, 6.06, 17.94], [1.16, 3.58, 18.54], [2.08, 1.07, 19.22], [1.14, 7.85, 19.81], [2.06, 5.35, 20.41], [2.97, 2.85, 21.03], [1.17, 0.34, 21.74], [2.93, 7.16, 22.26], [1.12, 4.61, 22.87], [4.28, 9.24, 2.34], [5.18, 2.52, 2.96], [4.32, 4.97, 3.47], [6.12, 7.47, 4.17], [4.28, 0.71, 4.8], [3.37, 3.21, 5.4], [5.21, 5.69, 6.0], [4.28, 8.2, 6.66], [5.2, 1.42, 7.27], [4.28, 3.91, 7.88], [3.38, 6.41, 8.48], [5.17, 8.92, 9.17], [3.39, 2.11, 9.73], [5.13, 4.58, 10.47], [4.19, 7.03, 10.93], [5.17, 0.43, 11.76], [4.93, 7.66, 13.22], [5.76, 5.14, 13.23], [3.88, 2.49, 14.01], [4.82, 0.08, 14.88], [3.94, 6.74, 15.5], [4.78, 4.29, 15.95], [3.01, 1.81, 16.7], [4.81, 8.57, 17.36], [5.73, 6.06, 17.95], [3.88, 3.58, 18.53], [4.81, 1.07, 19.22], [3.87, 7.85, 19.81], [4.79, 5.35, 20.41], [5.7, 2.85, 21.03], [3.9, 0.34, 21.74], [5.66, 7.16, 22.26], [3.85, 4.61, 22.87], [7.01, 9.24, 2.35], [7.91, 2.52, 2.96], [7.05, 4.97, 3.47], [8.85, 7.47, 4.17], [7.02, 0.7, 4.8], [6.09, 3.2, 5.4], [7.93, 5.69, 6.0], [7.0, 8.2, 6.66], [7.92, 1.42, 7.27], [6.99, 3.92, 7.89], [6.08, 6.4, 8.5], [7.89, 8.91, 9.17], [6.07, 2.12, 9.76], [7.9, 4.63, 10.35], [6.92, 7.04, 10.92], [7.92, 0.41, 11.7], [7.06, 2.94, 12.04], [7.68, 7.65, 13.22], [8.48, 5.1, 13.46], [6.54, 2.44, 14.35], [7.56, 0.03, 14.93], [6.67, 6.76, 15.52], [7.52, 4.32, 16.03], [5.7, 1.81, 16.72], [7.55, 8.58, 17.36], [8.46, 6.07, 17.95], [6.6, 3.58, 18.54], [7.54, 1.07, 19.22], [6.6, 7.86, 19.81], [7.52, 5.35, 20.42], [8.42, 2.85, 21.04], [6.62, 0.34, 21.74], [8.39, 7.16, 22.26], [6.58, 4.61, 22.87], [9.74, 9.24, 2.34], [10.64, 2.52, 2.95], [9.78, 4.97, 3.47], [11.57, 7.48, 4.18], [9.74, 0.7, 4.8], [8.81, 3.21, 5.4], [10.66, 5.69, 5.99], [9.73, 8.2, 6.66], [10.66, 1.41, 7.25], [9.73, 3.92, 7.86], [8.81, 6.41, 8.48], [10.62, 8.93, 9.17], [8.84, 2.11, 9.7], [10.66, 4.66, 10.3], [9.64, 7.05, 10.9], [10.63, 0.41, 11.7], [9.91, 2.95, 12.0], [10.39, 7.62, 13.21], [11.18, 5.07, 13.46], [9.26, 2.45, 14.32], [10.3, 0.05, 14.93], [9.4, 6.78, 15.53], [10.25, 4.3, 16.03], [8.45, 1.8, 16.75], [10.27, 8.58, 17.35], [11.2, 6.06, 17.95], [9.34, 3.58, 18.55], [10.27, 1.07, 19.23], [9.33, 7.86, 19.81], [10.25, 5.35, 20.41], [11.16, 2.85, 21.04], [9.35, 0.34, 21.74], [11.12, 7.16, 22.26], [9.3, 4.61, 22.87], [1.72, 2.97, 11.94]], "top_of_the_easiest_route_A": [[1.45, 1.66, 0.62], [0.68, 4.21, 0.9], [2.59, 6.84, 1.72], [2.14, 2.2, 23.5], [1.14, 8.85, 24.31], [1.9, 6.3, 24.59], [4.18, 1.66, 0.62], [3.41, 4.21, 0.9], [5.32, 6.84, 1.72], [4.87, 2.2, 23.5], [3.86, 8.85, 24.31], [4.63, 6.3, 24.59], [6.9, 1.66, 0.62], [6.14, 4.21, 0.9], [8.05, 6.84, 1.72], [7.6, 2.2, 23.5], [6.59, 8.85, 24.31], [7.36, 6.3, 24.59], [9.63, 1.66, 0.62], [8.87, 4.21, 0.9], [10.78, 6.84, 1.72], [10.32, 2.2, 23.5], [9.32, 8.85, 24.31], [10.09, 6.3, 24.59], [1.54, 9.24, 2.34], [2.43, 2.5, 2.96], [1.57, 4.96, 3.47], [3.37, 7.46, 4.17], [1.53, 0.69, 4.79], [0.6, 3.19, 5.41], [2.44, 5.66, 6.0], [1.5, 8.16, 6.65], [2.42, 1.39, 7.28], [1.49, 3.88, 7.91], [0.6, 6.36, 8.49], [2.39, 8.86, 9.14], [0.59, 2.08, 9.77], [2.34, 4.54, 10.48], [1.42, 6.99, 10.94], [2.37, 0.37, 11.68], [2.23, 7.72, 13.23], [3.12, 5.2, 13.23], [-0.59, 2.54, 14.37], [2.1, 0.23, 14.84], [1.27, 6.8, 15.48], [2.09, 4.32, 15.91], [0.34, 1.83, 16.81], [2.15, 8.62, 17.33], [3.03, 6.09, 17.92], [1.2, 3.62, 18.56], [2.13, 1.09, 19.24], [1.18, 7.89, 19.8], [2.09, 5.38, 20.41], [2.99, 2.87, 21.04], [1.19, 0.35, 21.74], [2.95, 7.17, 22.25], [1.13, 4.62, 22.87], [4.27, 9.24, 2.34], [5.16, 2.5, 2.96], [4.3, 4.96, 3.46], [6.1, 7.46, 4.17], [4.26, 0.69, 4.8], [3.32, 3.19, 5.41], [5.17, 5.66, 5.99], [4.23, 8.16, 6.65], [5.14, 1.38, 7.26], [4.2, 3.89, 7.89], [3.31, 6.36, 8.48], [5.13, 8.87, 9.14], [3.29, 2.08, 9.74], [5.08, 4.61, 10.36], [4.15, 7.0, 10.92], [5.1, 0.34, 11.63], [4.28, 2.86, 12.07], [4.96, 7.69, 13.21], [5.84, 5.15, 13.34], [3.72, 2.48, 14.4], [4.88, 0.11, 14.93], [3.98, 6.79, 15.49], [4.84, 4.35, 16.0], [3.04, 1.85, 16.77], [4.85, 8.6, 17.36], [5.78, 6.09, 17.92], [3.92, 3.62, 18.54], [4.85, 1.1, 19.22], [3.9, 7.88, 19.8], [4.82, 5.38, 20.4], [5.72, 2.86, 21.03], [3.92, 0.36, 21.74], [5.67, 7.17, 22.26], [3.86, 4.62, 22.87], [7.0, 9.24, 2.34], [7.89, 2.5, 2.96], [7.03, 4.96, 3.46], [8.82, 7.46, 4.17], [6.98, 0.68, 4.79], [6.05, 3.19, 5.4], [7.9, 5.66, 5.99], [6.97, 8.16, 6.65], [7.88, 1.38, 7.24], [6.94, 3.89, 7.86], [6.04, 6.37, 8.47], [7.85, 8.88, 9.16], [6.03, 2.07, 9.66], [7.82, 4.61, 10.33], [6.89, 7.01, 10.92], [7.82, 0.32, 11.6], [6.96, 2.85, 11.95], [7.7, 7.68, 13.22], [8.56, 5.12, 13.28], [6.61, 2.51, 14.33], [7.67, 0.16, 14.89], [6.73, 6.79, 15.5], [7.63, 4.31, 15.96], [5.79, 1.85, 16.73], [7.6, 8.6, 17.36], [8.5, 6.11, 17.95], [6.66, 3.61, 18.53], [7.58, 1.1, 19.21], [6.63, 7.88, 19.81], [7.54, 5.37, 20.41], [8.45, 2.86, 21.03], [6.65, 0.36, 21.74], [8.4, 7.17, 22.25], [6.59, 4.61, 22.87], [9.73, 9.24, 2.34], [10.62, 2.5, 2.96], [9.76, 4.96, 3.47], [11.55, 7.46, 4.18], [9.72, 0.68, 4.79], [8.79, 3.19, 5.4], [10.63, 5.66, 6.0], [9.69, 8.16, 6.66], [10.62, 1.38, 7.25], [9.69, 3.87, 7.88], [8.78, 6.36, 8.49], [10.57, 8.87, 9.16], [8.78, 2.06, 9.66], [10.56, 4.56, 10.42], [9.62, 7.0, 10.92], [10.56, 0.34, 11.67], [9.6, 2.79, 12.04], [10.4, 7.69, 13.22], [11.33, 5.16, 13.18], [10.39, 0.02, 14.97], [9.44, 6.82, 15.5], [10.35, 4.41, 16.07], [8.54, 1.86, 16.7], [10.31, 8.62, 17.33], [11.24, 6.11, 17.93], [9.38, 3.62, 18.56], [10.31, 1.09, 19.22], [9.36, 7.87, 19.81], [10.28, 5.37, 20.41], [11.18, 2.87, 21.04], [9.37, 0.35, 21.74], [11.14, 7.17, 22.26], [9.31, 4.62, 22.87], [1.47, 2.78, 12.32]]}, "run_times": ["search for forms and paths on the learned potential PET-MAD, 28 runs (127 to 161 atoms): 2 to 3,025 s each on 8 vCPUs (AMD EPYC, Intel Xeon).", "search for forms and paths on the learned potential PET-MAD, 2 runs (159 to 161 atoms): 2,561 to 4,619 s each on 16 vCPUs (AMD EPYC).", "force constants on the learned potential PET-MAD, from which DFT's optimiser starts, 27 runs (159 to 161 atoms): 40 to 276 s each on 8 vCPUs (AMD EPYC, Intel Xeon).", "r²SCAN relaxations of forms, paths and saddles in the DFT code, 31 runs (159 to 161 atoms): 14 to 220 s each on one H100.", "r²SCAN single point, with a search for lower electronic states, in the DFT code, 28 runs (127 to 161 atoms): 36 to 66 s each on one H100.", "PBEsol stresses of the perfect crystal, for its lattice, in the DFT code (1 atoms): 5 s on 16 vCPUs (AMD EPYC).", "PBEsol single point, with a search for lower electronic states, in the DFT code, 15 runs (127 to 161 atoms): 22 to 30 s each on one H100.", "RPBE stresses of the perfect crystal, for its lattice, in the DFT code (1 atoms): 4 s on 16 vCPUs (AMD EPYC).", "RPBE single point, with a search for lower electronic states, in the DFT code, 15 runs (127 to 161 atoms): 18 to 30 s each on one H100.", "r²SCAN single point, with a search for lower electronic states, in the DFT code (160 atoms): 41 s on one H200.", "r²SCAN relaxations of forms, paths and saddles in the DFT code, 4 runs (127 to 128 atoms): 385 to 921 s each on 8 vCPUs (AMD EPYC 9755).", "r²SCAN single point, with a search for lower electronic states, in the DFT code (128 atoms): 265 s on 16 vCPUs (AMD EPYC).", "PBEsol single point, with a search for lower electronic states, in the DFT code (128 atoms): 200 s on 16 vCPUs (AMD EPYC).", "RPBE single point, with a search for lower electronic states, in the DFT code (128 atoms): 136 s on 16 vCPUs (AMD EPYC)."]}